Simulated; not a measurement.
{"formula": "Y3Mg7Ru", "space_group": "P6_3/mmc", "property": "Mössbauer parameters", "of": {"nucleus": "99Ru"}, "method": {"name": "r²SCAN", "program": "dft", "known_error": "In our tests its isomer shifts missed 11 measured ones by 0.06 mm/s on average, of a range of 1.9."}, "notes": ["The parameters are for atoms at rest. Velocities are for the γ ray of 89.4 keV. The coupling is eQVzz, for the excited level's tabulated quadrupole moment Q of +231 mb (Stone, IAEA, INDC(NDS)-0833, 2021).", "The isomer shift is against Ru metal, from the density at the nucleus by a straight line that is fitted to the measured shifts of 11 sites. Four of those are complex ions, which we calculated in salts of our own choice. We haven't compared this nucleus's calculated couplings with measured ones."], "values": {"sites": {"Ru": {"isomer_shift_mm_per_s": 0.26, "quadrupole_coupling_mm_per_s": -1.02, "Vzz_1e21_V_per_m2": -13.1, "asymmetry": 0, "Vzz_axis": "along c (towards a neighbouring Ru)"}}}, "structure": {"cell": {"a": 10.2, "c": 6.056}, "sites": [["Y", "6h", 0.1294, 0.2588, 0.25], ["Mg", "2c", "1/3", "2/3", 0.25], ["Mg", "6g", 0.5, 0, 0], ["Mg", "6h", 0.7736, 0.5472, 0.25], ["Ru", "2a", 0, 0, 0]], "relaxed_in": "r²SCAN", "starting_structure": "a calculated one from the Materials Cloud three-dimensional crystals database, as copied in the data set Massive Atomic Diversity"}, "ground_state": {"method": "r²SCAN", "program": "dft", "energy_above_hull_meV_per_atom": 0, "magnetic_order": "none"}, "notes_on_the_results": {"notes": ["By Löwdin's projections, Ru's d orbitals hold 7.58 electrons, and dxy + dx²−y² − (dxz + dyz)/2 − dz² is +0.07, with z along the axis of Vzz. These counts move charge from anions to cations, so they compare only between sites with like neighbours, and to about 0.03 electron. A positive imbalance makes Vzz more positive, but uneven p orbitals, which aren't counted, often outweigh it."]}, "run_times": {"this_property": ["r²SCAN single point with electric field gradients, 2 runs (22 atoms): 10 s (200 k-points) and 17 s (539 k-points) on 16 vCPUs (AMD EPYC).", "r²SCAN single point (22 atoms, 200 k-points): 15 s on 16 vCPUs (AMD EPYC).", "Together these used 11 vCPU-minutes."]}}